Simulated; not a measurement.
{"formula": "BeTe", "space_group": "F-43m", "property": "the gap and the moments in a hybrid functional", "method": {"name": "a hybrid functional, starting from the crystal as relaxed in r²SCAN", "program": "dft", "settings": {"hybrid": "PBE0"}, "run_in": "PBE0", "as_run": ["The DFT code calculated the crystal as relaxed in r²SCAN, with no atom moved, in PBE0, which has 25% exact exchange at every range, with the rest of exchange and correlation from PBE."], "in_general": "Bands and any moments are made self-consistent in the hybrid from the ground state's magnetic order, with atoms held and without spin–orbit coupling. The less a crystal screens, the more exact exchange it needs. In our tests against 125 nonmagnetic solids' measured gaps, HSE06 was mostly nearer where PBE0 gave under 5 eV, which averaged 0.5 too wide. PBE0 was nearer above. Beyond 6.5 eV both fell short. The DFT code gives the levels and the moments, and our own scripts find the band edges among them.", "caveats": ["Spin–orbit coupling, which is left out, may narrow this gap. In our tests on 257 tellurides, pooled over methods from PBE and r²SCAN to hybrids and G₀W₀, it took 0.2 eV off the gap in the median, and up to 0.6."]}, "notes": ["The DFT code calculated the crystal as relaxed in r²SCAN, with no atom moved, in PBE0, which has 25% exact exchange at every range, with the rest of exchange and correlation from PBE."], "values": {"band_gap_by_PBE0_in_eV": 3.35}, "structure": {"cell": {"a": 5.658}, "sites": [["Be", "4a", 0, 0, 0], ["Te", "4c", 0.25, 0.25, 0.25]], "relaxed_in": "r²SCAN", "starting_structure": "a calculated one from the Materials Project"}, "notes_on_the_results": {"notes": ["Band gap (PBE0): 3.35 eV, indirect, from Γ to X. The least direct gap is 5.16 eV, at Γ. Spin–orbit coupling, which is left out, may narrow this gap. In our tests on 257 tellurides, pooled over methods from PBE and r²SCAN to hybrids and G₀W₀, it took 0.2 eV off the gap in the median, and up to 0.6. r²SCAN's own gap is 2.37 eV, and its least direct gap is 4.04 eV."]}, "run_times": {"this_calculation": ["PBE0 single point (2 atoms, 6×6×6 k-mesh): 3 s on 16 vCPUs (Intel Xeon)."]}}